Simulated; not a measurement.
{"formula": "La4Mg3In", "space_group": "R-3m", "property": "Bader charges", "method": {"name": "r²SCAN, with Bader's analysis of the density", "program": "our DFT code", "known_error": "In our tests on over 100 crystals, our DFT code's and VASP's mean charges of an element differed by 0.01 e in the median, and by about 0.3 e at most, in perchlorates, where our DFT code's match a calculation with all the electrons."}, "notes": ["Sites are numbered by element in the order of the structure's list, and are given only where an element's atoms differ by 0.05 e or more.", "A Bader charge is not an oxidation state: in a salt it's usually smaller, and in an alloy it also counts how the atoms share the space.", "Our own script averages the atoms' charges, and gives any maximum of the density on a bond between two like atoms of a non-metal or metalloid to those atoms.", "Electrons between the atoms, as in an electride, count as an atom's unless the density has a maximum there."], "values": {"mean_charges_e": {"La": 0.81, "Mg": -0.5, "In": -1.73}, "charges_of_unlike_sites_e": {"La1": 0.9, "La2": 0.71, "Mg1": -0.57, "Mg2": -0.47}, "mean_basin_volumes_Å3": {"La": 30.8, "Mg": 28.4, "In": 41.5}}, "structure": {"cell": {"a": 5.609, "c": 27.525}, "sites": [["La", "6c", 0, 0, 0.1252], ["La", "6c", 0, 0, 0.3753], ["Mg", "3a", 0, 0, 0], ["Mg", "6c", 0, 0, 0.2523], ["In", "3b", 0, 0, 0.5]], "relaxed_in": "r²SCAN", "starting_structure": "a calculated one from the Alexandria database"}, "ground_state": {"method": "r²SCAN", "program": "our DFT code", "energy_above_hull_meV_per_atom": 12, "magnetic_order": "none"}, "run_times": {"this_property": ["Our DFT code, r²SCAN single point with Bader charges (8 atoms, 392 k-points): 24 s on 4 vCPUs (AMD EPYC)."]}}